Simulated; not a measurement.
{"formula": "Zr3TaN4", "space_group": "R-3m", "property": "shifts of the vibrations at Γ with pressure", "method": {"name": "harmonic modes at Γ, from force constants by perturbation theory in r²SCAN, in cells with 2% less and more volume, with the shape and atoms relaxed", "program": "The DFT code, with our own scripts for the modes and their slopes", "known_error": "In our only test on a metal, Sb, the slope was nearly twice the measured one, while in 14 insulators without moments, half of 62 measured slopes, all under 10 cm⁻¹ per GPa, were met within 0.4."}, "notes": ["A Grüneisen parameter is −d ln ν/d ln V, and a slope is that times the frequency over the bulk modulus, both at zero pressure and 0 K.", "In our tests, two codes' Grüneisen parameters differed by up to 0.15 for lines above 170 cm⁻¹, and mostly by up to 0.4 for those from 90 to 150, and none under 90 was compared. For a line near 90 cm⁻¹ that pressure softens fast, they were −5.9 and −4.4.", "In our tests on 20 non-magnetic metals in r²SCAN, 1.5 times the k-points along each axis changed the highest line's Grüneisen parameter by 3% or less in 18, and by 10 and 14% in the other two.", "The k-points can move a metal's low modes far: in our tests a denser mesh raised one by half in one metal, and made a large imaginary one real in another.", "Wavevectors q are in the reciprocal axes of the conventional cell.", "The values leave out spin–orbit coupling."], "caution": "Some of these results are doubtful; see the notes after them.", "structure": {"cell": {"a": 3.21, "c": 31.351}, "sites": [["Zr", "3a", 0, 0, 0], ["Zr", "6c", 0, 0, 0.2483], ["Ta", "3b", 0, 0, 0.5], ["N", "6c", 0, 0, 0.1284], ["N", "6c", 0, 0, 0.3761]], "relaxed_in": "r²SCAN", "starting_structure": "a calculated one from the Alexandria database"}, "values": {"highest_mode_slope_cm-1_per_GPa": 3.5, "highest_mode_gruneisen_parameter": 1.89, "least_gruneisen_parameter_of_modes_from_50_cm-1": 1.61, "modes": [{"frequency_cm-1": 104, "symmetry": "Eu", "allowed_in": "infrared", "gruneisen_parameter": 2.7, "slope_cm-1_per_GPa": 1.0, "kinetic_energy_and_motion": "Ta 59%, Zr 37%"}, {"frequency_cm-1": 133, "symmetry": "Eg", "allowed_in": "Raman", "gruneisen_parameter": 2.2, "slope_cm-1_per_GPa": 1.0, "kinetic_energy_and_motion": "Zr 95%"}, {"frequency_cm-1": 148, "symmetry": "A2u", "allowed_in": "infrared", "gruneisen_parameter": 2.8, "slope_cm-1_per_GPa": 1.4, "kinetic_energy_and_motion": "Ta 59%, Zr 39%"}, {"frequency_cm-1": 149, "symmetry": "Eu", "allowed_in": "infrared", "gruneisen_parameter": 2.7, "slope_cm-1_per_GPa": 1.4, "kinetic_energy_and_motion": "Zr 97%"}, {"frequency_cm-1": 207, "symmetry": "A2u", "allowed_in": "infrared", "gruneisen_parameter": 2.09, "slope_cm-1_per_GPa": 1.5, "kinetic_energy_and_motion": "Zr 96%"}, {"frequency_cm-1": 209, "symmetry": "A1g", "allowed_in": "Raman", "gruneisen_parameter": 1.61, "slope_cm-1_per_GPa": 1.2, "kinetic_energy_and_motion": "Zr 96%"}, {"frequency_cm-1": 467, "symmetry": "A1g", "allowed_in": "Raman", "gruneisen_parameter": 2.08, "slope_cm-1_per_GPa": 3.4, "kinetic_energy_and_motion": "N 99%; stretches Zr–N"}, {"frequency_cm-1": 471, "symmetry": "A2u", "allowed_in": "infrared", "gruneisen_parameter": 2.18, "slope_cm-1_per_GPa": 3.6, "kinetic_energy_and_motion": "N 94%"}, {"frequency_cm-1": 481, "symmetry": "Eu", "allowed_in": "infrared", "gruneisen_parameter": 2.17, "slope_cm-1_per_GPa": 3.7, "kinetic_energy_and_motion": "N 89%; stretches Zr–N and Ta–N"}, {"frequency_cm-1": 498, "symmetry": "A2u", "allowed_in": "infrared", "gruneisen_parameter": 2.05, "slope_cm-1_per_GPa": 3.6, "kinetic_energy_and_motion": "N 91%; stretches Zr–N"}, {"frequency_cm-1": 509, "symmetry": "Eg", "allowed_in": "Raman", "gruneisen_parameter": 1.8, "slope_cm-1_per_GPa": 3.2, "kinetic_energy_and_motion": "N 98%; stretches Zr–N"}, {"frequency_cm-1": 510, "symmetry": "A1g", "allowed_in": "Raman", "gruneisen_parameter": 1.78, "slope_cm-1_per_GPa": 3.2, "kinetic_energy_and_motion": "N 97%; stretches Zr–N"}, {"frequency_cm-1": 513, "symmetry": "Eu", "allowed_in": "infrared", "gruneisen_parameter": 1.88, "slope_cm-1_per_GPa": 3.4, "kinetic_energy_and_motion": "N 95%; stretches Zr–N"}, {"frequency_cm-1": 525, "symmetry": "Eg", "allowed_in": "Raman", "gruneisen_parameter": 1.89, "slope_cm-1_per_GPa": 3.5, "kinetic_energy_and_motion": "N 97%; stretches Ta–N and Zr–N"}], "bulk_modulus_GPa": 283, "percent_change_of_axes_for_1_percent_of_volume": {"a": 0.33, "c": 0.34}}, "ground_state": {"method": "r²SCAN", "program": "dft", "energy_above_hull_meV_per_atom": 98, "magnetic_order": "none"}, "notes_on_the_results": {"notes": ["If it's really a metal, free electrons largely hide the infrared lines.", "Its harmonic spectrum, by frozen waves, has a mode of 101i cm⁻¹ at q = (0, 1/2, 1), so the crystal may distort at 0 K, and all of this is for the undistorted structure."]}, "run_times": {"this_property": ["r²SCAN relaxation in a fixed cell, 5 runs (8 atoms, 1,024 k-points): from 8 s to 19 s (both of those: 2 steps) on 16 vCPUs (Intel Xeon), summing to 67 s.", "r²SCAN DFPT Γ-point phonons with their ground state, 3 runs (8 atoms, 1,024 k-points): 6.7 to 15 min each on 16 vCPUs, summing to 33 min.", "Together these used 9.0 vCPU-hours."]}}